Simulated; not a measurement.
{"formula": "MgSeO4", "space_group": "Cmcm", "property": "pair of antisites", "of": {"defect": "O and Se on each other's sites", "ends_as": "another defect, in which an exchanged atom lies far from the site that it was given", "charge": 0}, "method": {"name": "r²SCAN supercell, relaxed in a fixed cell", "program": "dft", "known_error": "It wasn't checked against measurement; in our tests larger cells changed it by up to 0.52 eV, and may change it by more where the two atoms aren't neighbours or leave their sites."}, "notes": ["Two nearby atoms of unlike elements, from among O and Se, were exchanged in a supercell of 96 atoms that repeats every 10.9 Å, and all atoms were relaxed in the fixed cell.", "Only the neutral defect was calculated, though in a crystal with a gap a charged one may cost less.", "An element's sites are numbered in the order in which the structure lists them.", "The remaining notes are on the crystal's structure and ground state.", "The gap in r²SCAN is typically 20 to 30% too narrow, by our tests."], "caution": "Some of these results are doubtful; see the notes after them.", "structure": {"cell": {"a": 5.441, "b": 8.197, "c": 6.504}, "sites": [["Mg", "4a", 0, 0, 0], ["Se", "4c", 0, 0.3517, 0.25], ["O", "8f", 0, 0.2444, 0.0406], ["O", "8g", 0.2472, 0.4717, 0.25]], "relaxed_in": "r²SCAN", "starting_structure": "a calculated one from the Materials Project"}, "values": {"energy_to_exchange_two_nearby_atoms_eV": 6.55}, "ground_state": {"method": "r²SCAN", "program": "dft", "energy_above_hull_meV_per_atom": 0, "magnetic_order": "none"}, "notes_on_the_results": {"notes": ["Those differ slightly, which adds to the error of any difference between the runs, and can by itself fail a check.", "The cheapest pair that stays exchanged is O1–Se (3.81 Å), whose exchange takes 6.55 eV.", "The exchanged Se ends 1.9 Å from the site that it was given, so the energy is that of what the swap turns into, and not of a plain pair of antisites. The distances that shorten by 0.4 Å or more, to under 3.6 Å, are 2 O–Se from 3.29 to 1.70 Å, 2 Mg–Se from 4.91 to 3.47 Å, 1 O–Se from 3.78 to 2.64 Å, 1 O–Se from 3.81 to 2.79 Å, 1 O–O from 2.72 to 2.32 Å and 3 O–Se from 4.24 to 3.44 Å. One Se atom moves by 1.9 Å.", "The exchanged atoms' moments: O +0.3 μB, against +0.0 on its own site. Each is counted in a sphere whose size follows the atom's shortest bond, so part of a change can come from that. It has a moment of 2.00 μB. The crystal's gap in r²SCAN is 4.03 eV, and the swap leaves 7.0 electrons in it, about 0.5 eV above the valence band (from 0.3 to 0.9 eV in this cell), and 1.0 electrons in it, about 1.8 eV above the valence band, and 1.0 electrons in it, about 2.3 eV above the valence band, and 1.0 empty states in it, about 3.0 eV above the valence band. Further filled levels lie up to about 0.3 eV above the valence band.", "A learned potential (PET-OMat) gave DFT its first guesses. It also pushed the atoms around this pair to look for other minima, and the lowest that it reached in that way went back in DFT. Also relaxed: O2–Se (3.40 Å), 6.52 eV higher. O1–Se (1.62 Å), O2–Se (1.67 Å), O2–Se (3.81 Å) and O1–Se (3.41 Å) don't count, since on relaxing one of the two atoms goes back to its own site. But the exchange of O1–Se (1.62 Å) then leaves another defect, with an atom of O 1.0 Å from the nearest O site. That takes only about 3.7 eV, on the relaxation's k-points and with no further check, so the crystal may disorder more easily than its swap suggests. The relaxation kept any symmetry that the pair has, which may be all that stops its atoms from going back."]}, "run_times": {"this_property": ["The learned potential PET-OMat, relaxations of a supercell with an antisite pair, 2 runs (96 atoms): 2.5 min (4 defect positions) and 2.6 min (2 defect positions) on 16 vCPUs.", "r²SCAN relaxation in a fixed cell, 12 runs (96 atoms, 8 k-points): from 35 s (5 steps) to 4.2 min (27 steps) on 16 vCPUs (AMD EPYC), summing to 22 min.", "r²SCAN single point, 15 runs (96 atoms, spin-polarised): from 34 s (8 k-points) to 89 s (16 k-points) on 16 vCPUs (AMD EPYC), summing to 13 min.", "r²SCAN single point, 2 runs (12 atoms): 7 s (64 k-points) and 11 s (128 k-points) on 4 vCPUs (AMD EPYC).", "r²SCAN single point, 2 runs (96 atoms, 8 k-points, spin-polarised): 2.9 min each on 16 vCPUs (AMD EPYC).", "Together these used 12 vCPU-hours.", "Its runs, timed or not, include those on the perfect crystal."]}}